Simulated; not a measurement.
{"material": "amorphous Fe₆₆B₂₆Ga₈", "nominal_atomic_percent": {"B": 26.0, "Fe": 66.0, "Ga": 8.0}, "how_its_cells_were_made": "The learned potential PET-OMat-S 1.0 cooled 4 melts of about 100 atoms (starting temperature 2600 to 3000 K) at 72 to 81 K/ps, with its pressure corrected to DFT's, to 45% of their starting temperature, and then to 300 K in a few ps. VASP, in r²SCAN at one k-point, with collinear spin from a ferromagnetic start, then relaxed each glass's atoms and volume at 0 K. So fast a quench leaves more disorder than a real glass has, and the composition may really crystallise or unmix.", "cell": "Number 2 of 4. One cell's values scatter about the glass's.", "atoms_in_the_cell": {"B": 26, "Fe": 66, "Ga": 8}, "structure": {"method": "A learned potential's quench, relaxed in r²SCAN by VASP.", "cubic_cell_side_angstrom": 10.113, "positions_angstrom": {"B": [[8.87, 9.99, 6.91], [4.94, 7.18, 3.45], [9.28, 4.0, 2.98], [7.49, 3.88, 2.61], [3.09, 2.72, 8.96], [4.98, 9.0, 6.06], [4.0, 9.93, 2.71], [5.29, 2.35, 0.41], [0.78, 0.2, 3.27], [4.61, 5.93, 9.12], [6.46, 0.92, 3.87], [1.58, 8.39, 6.04], [6.86, 3.38, 8.18], [1.76, 0.14, 6.14], [0.76, 1.4, 8.5], [9.22, 1.94, 0.58], [9.46, 0.97, 3.64], [3.48, 2.56, 7.26], [4.72, 3.67, 4.34], [0.76, 3.65, 5.92], [7.95, 5.91, 6.09], [4.86, 10.0, 7.54], [3.47, 6.55, 7.86], [0.27, 4.32, 9.43], [6.49, 4.85, 5.48], [3.66, 9.42, 1.03]], "Fe": [[8.18, 1.0, 5.11], [9.85, 5.96, 2.61], [7.78, 9.53, 3.18], [3.61, 0.96, 6.06], [3.9, 4.39, 7.94], [4.53, 6.07, 1.35], [1.44, 7.41, 8.39], [6.39, 7.02, 9.79], [3.68, 3.87, 0.4], [7.04, 9.56, 8.19], [6.23, 5.36, 7.52], [3.22, 7.99, 2.61], [6.19, 7.02, 5.26], [8.03, 4.92, 9.13], [7.94, 5.2, 4.12], [5.83, 4.31, 9.8], [9.88, 5.44, 5.27], [1.98, 5.67, 6.45], [1.27, 2.39, 0.07], [5.53, 8.41, 1.71], [0.51, 8.4, 2.61], [5.14, 1.84, 8.44], [9.77, 6.15, 0.11], [0.0, 9.57, 5.07], [9.93, 5.39, 7.68], [2.18, 5.32, 9.27], [5.34, 7.73, 7.66], [9.77, 7.6, 6.57], [9.37, 2.92, 4.62], [9.22, 2.85, 8.68], [3.16, 8.72, 7.34], [2.54, 9.52, 4.33], [5.31, 9.18, 4.07], [2.97, 3.46, 5.47], [0.37, 2.27, 2.37], [9.13, 0.54, 9.07], [7.18, 2.16, 9.93], [1.26, 7.12, 4.43], [4.42, 1.6, 3.94], [7.57, 1.62, 7.34], [3.58, 1.37, 0.41], [7.93, 1.84, 2.41], [7.09, 5.44, 1.4], [5.66, 0.85, 1.92], [7.41, 8.97, 5.83], [2.73, 0.81, 8.24], [1.46, 3.34, 7.8], [5.72, 5.3, 3.48], [5.4, 3.39, 2.15], [5.43, 3.12, 6.38], [5.02, 9.63, 9.57], [2.22, 0.52, 2.03], [9.69, 0.16, 1.42], [1.66, 9.51, 10.04], [8.12, 3.83, 6.5], [3.62, 7.57, 5.26], [0.04, 1.65, 6.59], [6.72, 2.95, 4.33], [4.44, 5.39, 5.8], [3.68, 7.72, 9.78], [9.03, 3.87, 1.0], [0.68, 9.58, 7.66], [5.92, 0.78, 5.89], [7.78, 7.08, 7.78], [1.53, 1.7, 4.57], [1.15, 4.25, 3.91]], "Ga": [[1.37, 4.54, 1.4], [1.72, 7.06, 0.95], [9.36, 8.33, 9.31], [2.86, 2.87, 2.62], [8.73, 7.51, 4.27], [3.14, 5.59, 3.61], [7.33, 9.81, 0.57], [8.26, 7.6, 1.61]]}}, "density": {"method": "The volume that VASP's r²SCAN gave after the learned potential's quench.", "known_error": "Against 31 measured amorphous metals it was 3% high on average, and its root-mean-square error in a change was 9%.", "g_per_cm3": 7.26}}